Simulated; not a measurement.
{"formula": "Pt3ZnAl2", "space_group": "P4/mmm", "property": "optical response and colour of a metal", "method": {"name": "r²SCAN", "program": "dft", "known_error": "In our tests on 21 metals, its reflectance near 633 nm missed the measured one by 4 percentage points in the median, but by 19 to 28 in copper, TiN and AuAl₂, and in an earlier test by 38 in VN."}, "notes": ["The spectrum is that of independent particles, without local fields or spin–orbit coupling. The free electrons' damping isn't calculated, but taken as 0.1 eV. The transitions between bands are smeared by 0.1 eV, and their lifetimes, which would smooth peaks and dips, are left out.", "A reflectance is a flat surface's at normal incidence, and the colour is that of its mirror reflection in daylight. They and ε are means over polarisations. The film is free-standing and has that mean ε, and the sunlight is AM1.5G. The sphere is far smaller than the wavelength, and a value for a range is a mean over photon energy. The dip is the lowest clear local minimum from 390 to 750 nm, and its place is only rough.", "The lowest plasmon is taken as the first energy at which ε₁ rises through zero with an ε₂ under 2, or under 5 if that zero is sharp. The strongest peak of energy loss can lie far higher. Over 8 eV ε₁ often grazes zero, so the plasmon can be many eV wide, and another zero could have counted. Its energy hasn't been tested against measurement."], "values": {"unscreened_plasma_energy_of_free_electrons_eV": 7.02, "least_unscreened_plasma_energy_over_polarisations_eV": 5.92, "polarisation_of_plasmon_and_onset": "along c", "lowest_plasmon_eV": 19.12, "interband_onset_eV": null, "reflectance_percent": {"450 nm": 46, "550 nm": 45, "633 nm": 52, "650 nm": 54}, "permittivity_at_633_nm": {"ε1": -2.5, "ε2": 8.7}, "dip_in_reflectance": {"wavelength_nm": 520, "reflectance_percent": 44}, "interband_ε2": {"0.5 eV": 38, "0.75 eV": 19, "1 eV": 15, "1.25 eV": 12, "1.5 eV": 9.2, "2 eV": 8.5, "3 eV": 12, "5 eV": 6.3}, "plasmonic_quality_−ε1/ε2_at_633_nm": 0.28, "colour_CIELAB": {"L*": 73, "a*": 5, "b*": 0, "C*": 5}, "sunlight_absorbed_by_an_opaque_piece_percent": 36, "daylight_through_a_10_nm_film_percent": 39, "width_of_hyperbolic_range_eV": 0.0, "absorption_of_a_small_sphere_in_water_um2_per_um3": {"400 to 700 nm": 19, "700 to 1350 nm": 6.8}, "mean_interband_ε2_from_800_to_2500_nm": 16}, "structure": {"cell": {"a": 2.852, "c": 10.553}, "sites": [["Pt", "1a", 0, 0, 0], ["Pt", "2g", 0, 0, 0.3249], ["Zn", "1d", 0.5, 0.5, 0.5], ["Al", "2h", 0.5, 0.5, 0.1677]], "relaxed_in": "r²SCAN", "starting_structure": "a calculated one from the Alexandria database"}, "ground_state": {"method": "r²SCAN", "program": "dft", "energy_above_hull_meV_per_atom": 61, "magnetic_order": "none"}, "notes_on_the_results": {"notes": ["The free electrons' plasma energy is 7.02 eV (5.9 across c and 8.8 along c). The plasmon is given for light polarised along c, where the crystal conducts best. That polarisation's ε₁ first rises through zero at 4.96 eV, but with an ε₂ of 4.6 that is too damped to count as a plasmon. With such a loss a zero counts only if its width is under a fifth of its energy, and this one's width is 2.63 eV. The lowest zero that is sharp, or has little loss, is the plasmon at 19.12 eV.", "Up to 8 eV, the mean ε₂ of the transitions between bands has a local peak of 13 at 2.7 eV. For light polarised along c, the ε₂ of the transitions between bands is already over 1 at 0.3 eV, the lowest energy that is looked at, so no onset is given. A clear window, in which it stays under 1 just above the plasmon, is looked for only where the plasmon lies under 5 eV.", "At 633 nm, by axis, ε is 1.5 + 10i across c and −11 + 6.0i along c. Depending on the polarisation, it reflects 40% across c and 76% along c, a contrast of 36 points.", "The absorption of a small sphere of it in water has no strong, clear peak between 0.5 and 5 eV, but rises to 59 μm² per μm³ by 5 eV. The sphere's plasmon needs ε₁ near −3.5 and a small ε₂.", "From 1.86 eV to 3.96 eV, ε₁ is negative for one polarisation and positive for another, and that is the widest of several such stretches. But to count as hyperbolic it has to be larger in size than ε₂ in both, and no such range is 0.05 eV wide. Within that stretch it comes nearest at 2.96 eV, where ε is 3.3 + 12i across c and −4.9 + 13i along c."]}, "run_times": {"this_property": ["r²SCAN single point with independent-particle optics (6 atoms, 676 k-points, 338-point k-mesh for the optics, 81 bands, k·p interpolation between the k-points): 92 s on 4 vCPUs (AMD EPYC)."]}}